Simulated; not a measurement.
{"formula": "Nb5Si3", "space_group": "I4/mcm", "property": "relaxed structure and ground state", "method": {"name": "r²SCAN0", "program": "dft", "in_general": "The crystal is relaxed with density functional theory in a plane-wave PAW code, using r²SCAN0, a hybrid of r²SCAN with a quarter of exact exchange, with spin. DFT starts from a learned potential's guess (PET-MAD or PET-OMat) where that lies near the starting structure, and from the starting structure too where the guess goes far. A few collinear magnetic orders are tried wherever a moment survives, and the relaxation keeps the starting symmetry unless such an order lowers it. All this is at 0 K, for perfectly ordered crystals, without zero-point energy, spin–orbit coupling, a Hubbard U or long-range dispersion forces. Here r²SCAN relaxes each crystal first and searches its magnetic orders. r²SCAN0 then relaxes it again on a coarser k-mesh, and its energy is corrected to the usual mesh by the change that r²SCAN shows between the two. In HSE06, where we tested it, that leaves an error of about 2 meV per atom in an insulator, and up to 20 in a metal. Where both functionals give a crystal no moments and a gap of over 0.15 eV, and r²SCAN shows that the coarser mesh displaces its structure, that is corrected in the same way."}, "notes": ["r²SCAN0 began from r²SCAN's result, and ran on a coarser k-mesh. Its energy is corrected to the usual mesh by the change that r²SCAN shows between the two, which in a metal leaves it uncertain by 5 to 20 meV per atom."], "values": {"volume_Å3_per_atom": 15.84, "density_g_per_cm3": 7.19, "formation_energy_eV_per_atom": -0.892, "band_gap_eV": 0.0, "magnetic_order": "none"}, "structure": {"cell": {"a": 6.543, "c": 11.843}, "sites": [["Nb", "4c", 0, 0, 0], ["Nb", "16l", 0.1669, 0.6669, 0.1486], ["Si", "4a", 0, 0, 0.25], ["Si", "8h", 0.3713, 0.8713, 0]], "relaxed_in": "r²SCAN0", "starting_structure": "a measured one from the Crystallography Open Database", "before_relaxation": {"space_group": "I4/mcm", "cell": {"a": 6.57, "c": 11.884}, "sites": [["Nb", "4c", 0, 0, 0], ["Nb", "16l", 0.166, 0.666, 0.15], ["Si", "4a", 0, 0, 0.25], ["Si", "8h", 0.375, 0.875, 0]]}}, "measured": ["Measured at an unlisted temperature: a = 6.570 Å and c = 11.884 Å (Monatshefte für Chemie 86, 859, 1955; COD 1528784). The relaxed volume is 1.2% smaller. In the measured cell, the relaxed fractional coordinates put every atom within 0.04 Å of its measured place."], "notes_on_the_results": {"notes": ["Relaxed Nb₅Si₃: space group I4/mcm, 16 atoms in the primitive cell, 15.84 Å³ per atom, 7.19 g/cm³", "Neighbours: Nb1 has 6 Si (4 at 2.57 and 2 at 2.96 Å) and 8 Nb at 3.01 Å. Nb2 has 5 Si (1 at 2.58, 2 at 2.63 and 2 at 2.72 Å) and 11 Nb at 2.85 to 3.52 Å. Si1 has 10 Nb (8 at 2.72 and 2 at 2.96 Å). Si2 has 1 Si at 2.38 Å and 8 Nb (2 at 2.57, 2 at 2.58 and 4 at 2.63 Å).", "Formation energy: −0.892 eV per atom, from bcc Nb (space group Im-3m) and Si (space group Fd-3m).", "Magnetism: no moments. No lower state with moments came from a search in r²SCAN, or from a start with high spins in r²SCAN0.", "r²SCAN had relaxed the crystal to 16.11 Å³ per atom.", "Band gap (r²SCAN0): none, so it is a metal."]}, "run_times": {"this_calculation": ["r²SCAN single point, 5 runs (16 atoms): from 7 s (147 k-points, light settings) to 17 s (75 k-points) on 4 vCPUs, summing to 63 s.", "r²SCAN single point, 2 runs (16 atoms, 432 k-points): 6 to 21 s each on 16 vCPUs (AMD EPYC).", "r²SCAN relaxation (16 atoms, 144 k-points, 5 steps): 7 s on 16 vCPUs (AMD EPYC).", "r²SCAN0 single point, 3 runs (16 atoms, 75 k-points): from 63 s to 3.1 min (spin-polarised) on 16 vCPUs (AMD EPYC), summing to 6.5 min.", "r²SCAN0 relaxation (16 atoms, 75 k-points, 6 steps): 4.1 min on 16 vCPUs (AMD EPYC).", "Together these used 3.0 vCPU-hours."]}}